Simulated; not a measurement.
{"formula": "Zr3Fe2In3", "space_group": "P-62m", "property": "magnetocrystalline anisotropy and orbital moments", "method": {"name": "r²SCAN with spin–orbit coupling, in the projected form, by second variation, summed by tetrahedra, without the spins' canting", "program": "dft", "known_error": "On 20 ferromagnetic metals in our tests, given their measured structures and orders, it had the measured easy direction for 16 and the anisotropy constant within a factor of two for 10, but another order can reverse its sign. r²SCAN has no unique form for spins that can tilt. On 60 random magnets with small cells, in the DFT code but with smearing, older PAW data and coarser k-meshes, the spin–orbit part in its multicollinear form, which we trust less, differed from the projected form's by a median of 21%, and had the other sign for 6."}, "notes": ["The anisotropy is for 0 K, and includes the dipolar energy. We haven't tested the orbital moments against measurements.", "The remaining notes are on the crystal's structure and ground state.", "r²SCAN puts the magnetic metals Cr, Fe and Co too low in energy beside many of their compounds, so one that has been made can seem unstable, most of all where that element is among its competing phases.", "r²SCAN can give a metal moments that are too large, or that the real one lacks, and can choose the wrong order."], "values": {"anisotropy_constant_MJ_per_m3": -0.64, "anisotropy_energy_meV_per_magnetic_atom": -0.32, "easy_plane_at_right_angles_to": "c", "direction_is_clear_of_the_k_point_error": true, "spin_magnetisation_T": 0.18, "orbital_moments_μB": {"spins along c": {"Zr": -0.022, "Fe": 0.05}, "spins along a": {"Zr": -0.019, "Fe": 0.07}}}, "structure": {"cell": {"a": 7.319, "c": 3.378}, "sites": [["Zr", "3f", 0.4232, 0, 0], ["Fe", "2d", "1/3", "2/3", 0.5], ["In", "3g", 0.7644, 0, 0.5]], "relaxed_in": "r²SCAN", "starting_structure": "a calculated one from the Alexandria database"}, "ground_state": {"method": "r²SCAN", "program": "dft", "energy_above_hull_meV_per_atom": 91, "magnetic_order": "ferromagnetic"}, "notes_on_the_results": {"notes": ["Spin–orbit coupling is added to the collinear state by second variation. In r²SCAN the spin moments within atomic spheres are Zr −0.40, Fe 2.28 μB. The magnetic atoms are taken to be those of Fe.", "The spins lie in the plane at right angles to c. Along c they cost 0.315 meV per magnetic atom more, so K = −0.64 MJ/m³, to within about 0.03 from the k-points and how they are summed.", "In meV per magnetic atom, the energy along a less that along c is made of −0.292 from spin–orbit coupling in second variation with smearing, −0.031 from removing the smearing and +0.008 from the dipolar fields between the atoms (without a sample's shape). Half the change in each element's spin–orbit energy is Zr +0.091, Fe −0.430, In +0.082. That splits what two elements cause together equally between them, and would add up to the first part if second order were exact.", "Orbital moments are means over a site's atoms, projected on orthogonalised (Löwdin) atomic orbitals, in second variation, and positive where parallel to the atom's spin.", "The anisotropy field 2|K|/M would be 8.9 T, but no field, magnetic hardness or energy product is given as a value where μ₀M is under 0.2 T.", "The dipolar part is summed over the spin density of the run without spin–orbit coupling. It leaves out each atom's field on itself, taking an atom to be all the points that lie nearest to it. With touching spheres as the atoms, it would be +0.005 meV per magnetic atom, in place of +0.008.", "In its projected form, r²SCAN sees the spin density only along the direction that is being tested, so a tilt of the spins away from that direction has no exchange field. Symmetry lets the spins cant when they lie along some of these directions. The projected form leaves out the energy of that canting, which can exceed the whole anisotropy, and reverse its sign.", "The finest k-mesh has 2,200 points. The directions' energies are summed on it by tetrahedra, which have no smearing but converge more slowly with the k-mesh. The density, the spin and orbital moments and the elements' shares have a Gaussian smearing of 0.1 eV. The PAW data and the cutoff, of 561 eV, are the defaults of the DFT code."]}, "run_times": {"this_property": ["r²SCAN single point (8 atoms, 275 k-points, spin-polarised): 41 s on 4 vCPUs (Intel Xeon).", "NumPy and SciPy, dipolar sum over the spin density: 7 s on 4 vCPUs (Intel Xeon).", "r²SCAN single point with force-theorem magnetic anisotropy, continued from the converged state (8 atoms, 275 k-points, 2,200-point k-mesh for the non-self-consistent bands, spin-polarised): 3.7 min on 4 vCPUs (Intel Xeon).", "Together these used 18 vCPU-minutes."]}}